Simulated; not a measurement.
{"formula": "Sr2SnSbP", "space_group": "P2_1/m", "property": "relaxed structure and formation energy", "method": {"name": "r²SCAN+rVV10", "program": "dft"}, "notes": ["The values with spin–orbit coupling rest on a further run, with no atom moved. All the others leave it out.", "The hull is built from a list of measured and predicted phases of these elements, in the same method. Most of those were relaxed by a learned potential and then loosely by DFT, which in a few left the potential's cell as it was.", "A label such as Sr1 counts that element's sites, in the structure's order.", "Our list of phases has no other structure of this formula, so none was compared.", "Without spin–orbit coupling, a narrow gap in r²SCAN+rVV10 of a compound of Sb, Te, Hg or Tl can be too wide as well as too narrow."], "caution": "Some of these results are doubtful; see the notes after them.", "structure": {"cell": {"a": 7.057, "b": 4.437, "c": 11.071, "beta": 107.01}, "sites": [["Sr", "2e", 0.1554, 0.25, 0.3721], ["Sr", "2e", 0.7778, 0.25, 0.0128], ["Sn", "2e", 0.3347, 0.25, 0.7797], ["Sb", "2e", 0.6598, 0.25, 0.3852], ["P", "2e", 0.9901, 0.25, 0.8208]], "relaxed_in": "r²SCAN+rVV10", "before_relaxation": {"source": "a calculated one from the Alexandria database", "space_group": "P2_1/m", "cell": {"a": 7.122, "b": 4.477, "c": 11.127, "beta": 106.42}, "sites": [["Sr", "2e", 0.1465, 0.25, 0.369], ["Sr", "2e", 0.7787, 0.25, 0.0128], ["Sn", "2e", 0.3396, 0.25, 0.7786], ["Sb", "2e", 0.6535, 0.25, 0.3883], ["P", "2e", 0.995, 0.25, 0.8222]]}}, "values": {"formation_energy_eV_per_atom": -0.938, "energy_above_hull_meV_per_atom": 66, "cohesive_energy_eV_per_atom": 3.68, "band_gap_eV": 0.66, "gap_is_direct": false, "least_direct_gap_eV": 1.01, "density_g_per_cm3": 4.48, "volume_Å3_per_atom": 33.15, "magnetic_order": "none", "formation_energy_with_spin_orbit_eV_per_atom": -0.938, "band_gap_with_spin_orbit_eV": 0.62, "least_direct_gap_with_spin_orbit_eV": 0.99, "dimensions_of_bonding": 3, "is_polar": false, "nearest_neighbours_Å": {"Sn–P": 2.6, "Sn–Sb": 2.88, "Sr–P": 2.94}, "neighbours": {"Sr1": "2 P at 3.04 Å (94° apart) and 4 Sb (2 at 3.43, 1 at 3.52 and 1 at 3.54 Å)", "Sr2": "3 P (1 at 2.94 and 2 at 3.04 Å) [SrP₃, with angles of 94 and 98°]", "Sn": "1 P at 2.60 Å and 2 Sb at 2.88 Å", "Sb": "2 Sn at 2.88 Å (101° apart) and 4 Sr (2 at 3.43, 1 at 3.52 and 1 at 3.54 Å)", "P": "1 Sn at 2.60 Å and 5 Sr (1 at 2.94 and 4 at 3.04 Å) [PSnSr₅ octahedron, angles 75 to 112°]"}, "shortest_distances_of_other_pairs_Å": {"Sr–Sn": 3.42, "Sr–Sr": 3.92}, "lowest_mixture_of_other_formulas": [{"formula": "Sr14Sn3Sb12", "space_group": "R3", "share_of_atoms": 0.43, "formation_energy_eV_per_atom": -1.116, "structure_is_by_analogy": true}, {"formula": "SrSnP", "space_group": "P4/nmm", "share_of_atoms": 0.289, "formation_energy_eV_per_atom": -0.893, "structure_is_from": "the Materials Project"}, {"formula": "Sr3Sn2P4", "space_group": "Cmce", "share_of_atoms": 0.233, "formation_energy_eV_per_atom": -0.952, "structure_is_from": "the Materials Project"}, {"formula": "Sr5Sn2Sb6", "space_group": "Pbam", "share_of_atoms": 0.048, "formation_energy_eV_per_atom": -0.931, "structure_is_by_analogy": true}], "energy_above_that_mixture_meV_per_atom": 66}, "notes_on_the_results": {"notes": ["DFT reaches this structure both by itself and after a learned potential has taken the relaxation's first steps. No distortion of lower symmetry was looked for, except any that an order of spins or orbitals brings, so the crystal may be unstable against one.", "With a gap as narrow as this crystal's, r²SCAN+rVV10 can put the wrong valley lowest, as it does in Ge.", "Through its 2 P, Sr1 shares an edge with 1 Sr, and corners with 6 Sr (Sr–P–Sr 94 to 166°). Through its 3 P, Sr2 shares edges with 3 Sr, and corners with 6 Sr (Sr–P–Sr 94 to 166°). That count leaves out Sn and Sb.", "The formation energy is relative to fcc Sr (ferromagnetic in r²SCAN+rVV10, unlike the real metal; the moments lower that metal by about 8 meV per Sr atom), grey Sn, rhombohedral Sb and black P (measured enthalpies usually start from red P or else from white P, which lies higher).", "No moments survive from a start with parallel spins.", "The band gap is indirect, from a point near k = (0.11, 0, −0.32) to the zone-boundary point k = (0.5, 0, 0). The least direct gap lies at a point near k = (0.33, 0, −0.08). Here k is in the reciprocal axes of the conventional cell."], "on_the_method": {"known_error": "On compounds with a large volume per atom in our tests, it missed measured formation enthalpies by 0.06 eV per atom and volumes by 1.7% on average. Its competing phases and elements may have used any of our builds. Put on one zero, their energies agreed within 0.13 meV per atom in nine of ten, but about one magnetic run in fifty ended in another state."}}, "run_times": {"relaxation_and_ground_state": ["The learned potential PET-MAD, first guess at the structure, which DFT may not use (10 atoms): 16 s on 4 vCPUs (AMD EPYC).", "r²SCAN+rVV10 single point, 3 runs (10 atoms, 36 k-points): from 8 s to 18 s (spin-polarised) on 4 vCPUs (AMD EPYC), summing to 42 s.", "r²SCAN+rVV10 single point (10 atoms, 120 k-points): 10 s on 16 vCPUs (AMD EPYC).", "r²SCAN+rVV10 relaxation, 2 runs (10 atoms): 11 s (36 k-points, 6 steps) and 15 s (60 k-points, 8 steps) on 16 vCPUs (AMD EPYC).", "r²SCAN+rVV10 single point with band energies, 2 runs (10 atoms, 72 k-points): 10 s (bands at 50 k-points) and 16 s (bands at 125 k-points) on 16 vCPUs (AMD EPYC).", "r²SCAN+rVV10+SOC single point with band energies (10 atoms, 36 k-points, bands at 15 k-points): 13 s on 16 vCPUs (AMD EPYC).", "Together these used 24 vCPU-minutes."]}}